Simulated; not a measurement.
{"formula": "Tl(H2)(SeH)", "space_group": "P2_1/c", "property": "relaxed structure and formation energy", "method": {"name": "r²SCAN+rVV10", "program": "our DFT code", "known_error": "On layered crystals in our tests, it missed measured formation enthalpies by 0.08 eV per atom and volumes by 1.9% on average. Its competing phases and elements may have used any of our builds. Put on one zero, their energies agreed within 0.13 meV per atom in nine of ten, but about one magnetic run in fifty ended in another state."}, "notes": ["The values with spin–orbit coupling rest on a further run, with no atom moved. All the others leave it out. In our tests on six compounds, our DFT code and VASP differed by 0.01 eV per atom on average in the coupling's effect on the formation energy.", "The hull is built from a list of measured and predicted phases of these elements, in the same method. Most of those were relaxed by a learned potential and then loosely by DFT, which in a few left the potential's cell as it was.", "Without spin–orbit coupling, which lowers free atoms of Tl, Pb, Bi and Po, the cohesive energy is too high.", "The formation energy leaves out zero-point energy, which matters with so much hydrogen.", "A label such as H1 counts that element's sites, in the structure's order.", "The formation energy is relative to hcp Tl, H₂ molecules and trigonal Se.", "The gap in r²SCAN+rVV10 is typically 20 to 30% too narrow, by our tests.", "With spin–orbit coupling a gap in r²SCAN+rVV10 is usually too narrow, so it needn't be nearer the real one than the gap without."], "caution": "Some of these results are doubtful; see the notes after them.", "structure": {"cell": {"a": 6.29, "b": 7.939, "c": 7.269, "beta": 91.31}, "sites": [["Tl", "4e", 0.2579, 0.1817, 0.0081], ["H", "4e", -0.1398, 0.0402, 0.3505], ["H", "4e", -0.0302, 0.4829, 0.8208], ["H", "4e", 0.2759, 0.7793, 0.1913], ["Se", "4e", 0.5894, 0.0942, 0.7155]], "relaxed_in": "r²SCAN+rVV10", "before_relaxation": {"source": "a calculated one from the Alexandria database", "space_group": "P2_1/c", "cell": {"a": 7.003, "b": 8.691, "c": 8.517, "beta": 109.52}, "sites": [["Tl", "4e", 0.2361, 0.1189, 0.018], ["H", "4e", 0.0857, 0.0083, 0.3978], ["H", "4e", 0.1699, 0.5267, 0.8728], ["H", "4e", 0.3871, 0.7274, 0.1008], ["Se", "4e", 0.4977, 0.1513, 0.7837]]}}, "values": {"formation_energy_eV_per_atom": -0.114, "energy_above_hull_meV_per_atom": 37, "cohesive_energy_eV_per_atom": 2.53, "band_gap_eV": 2.5, "gap_is_direct": false, "least_direct_gap_eV": 2.64, "density_g_per_cm3": 5.24, "volume_Å3_per_atom": 18.14, "magnetic_order": "none", "formation_energy_with_spin_orbit_eV_per_atom": -0.089, "band_gap_with_spin_orbit_eV": 2.23, "least_direct_gap_with_spin_orbit_eV": 2.36, "dimensions_of_bonding": 2, "is_polar": false, "nearest_neighbours_Å": {"H–H": 0.75, "H–Se": 1.47, "Tl–Se": 3.09}, "neighbours": {"Tl": "3 Se (1 at 3.09 and 2 at 3.11 Å) and 2 Tl at 3.79 Å [TlSe₃, with angles of 84, 90 and 95°]", "H1": "1 H at 0.75 Å", "H2": "1 H at 0.75 Å", "H3": "1 Se at 1.47 Å, facing 1 Se at 3.43 Å (Se–H···Se 123°, beyond van der Waals contact)", "Se": "1 H at 1.47 Å and 3 Tl (1 at 3.09 and 2 at 3.11 Å)"}, "lowest_mixture_of_other_formulas": [{"formula": "H2", "space_group": "I4/mmm", "share_of_atoms": 0.6, "formation_energy_eV_per_atom": -0.004, "structure_is_from": "the Materials Project"}, {"formula": "TlSe", "space_group": "I4/mcm", "share_of_atoms": 0.4, "formation_energy_eV_per_atom": -0.371, "structure_is_from": "the Materials Project"}], "energy_above_that_mixture_meV_per_atom": 37}, "notes_on_the_results": {"notes": ["DFT reaches this structure both by itself and after a learned potential has taken the relaxation's first steps. No distortion of lower symmetry was looked for, except any that an order of spins or orbitals brings, so the crystal may be unstable against one.", "The crystal's relaxation moved far from the starting structure.", "Through its 3 Se, Tl shares an edge with 1 Tl, and corners with 4 Tl (Tl–Se–Tl 75 to 156°).", "The strongest bonds, judged by their lengths, form layers and separate H₂ groups, and the shortest contact between those is H–H at 2.10 Å.", "No moments survive from a start with parallel spins.", "The band gap is indirect, from a point near k = (0.42, 0, −0.22) to a point near k = (0.2, 0.15, 0.04). The least direct gap lies at a point near k = (0.46, 0.17, 0). Here k is in the reciprocal axes of the conventional cell."]}, "run_times": {"relaxation_and_ground_state": ["The learned potential PET-MAD, first guess at the structure, which DFT may not use (20 atoms): 26 s on 4 vCPUs (AMD EPYC).", "Our DFT code, r²SCAN+rVV10 single point, 2 runs (20 atoms, 24 k-points, spin-polarised): 14 to 18 s each on 16 vCPUs (Intel Xeon).", "Our DFT code, r²SCAN+rVV10 single point (20 atoms, 16 k-points): 13 s on 4 vCPUs (Intel Xeon).", "Our DFT code, r²SCAN+rVV10 relaxation, 5 runs (20 atoms): from 8 s (16 k-points, 4 steps) to 49 s (16 k-points, 22 steps) on 16 vCPUs (Intel Xeon), summing to 2.1 min.", "Our DFT code, r²SCAN+rVV10 single point with band energies, 3 runs (20 atoms, 36 k-points): from 8 s (bands at 30 k-points) to 15 s (bands at 66 k-points) on 16 vCPUs (Intel Xeon), summing to 33 s.", "Our DFT code, r²SCAN+rVV10+SOC single point with band energies, 2 runs (20 atoms, 16 k-points): 15 s (bands at 16 k-points) and 33 s (with a search for the band edges over many further k-points) on 16 vCPUs (Intel Xeon).", "Together these used 67 vCPU-minutes."]}}